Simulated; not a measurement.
{"formula": "MgGeP2", "space_group": "I-42d", "property": "barrier to an ion's migration", "of": {"ion": "Mg", "charge": 2, "mechanism": "vacancy", "path": "the easiest"}, "method": {"name": "HSE06 in a supercell, on paths from nudged elastic bands in the learned potential PET-MAD", "program": "The DFT code, with UPET 0.3.1 and ASE 3.30 for the paths", "known_error": "In our tests on 21 barriers of charged defects in insulators, nearly all of them vacancies, HSE06 missed the measured one by 0.16 eV on average and was too low in 17, where r²SCAN missed by 0.13 eV."}, "notes": ["The barrier is the least energy, above the lowest form of one isolated vacancy, at which the hops that were found join into an endless path. The energy to make the vacancy, its binding to other defects, and zero-point motion are left out.", "The supercell has 64 atoms and repeats every 11.5 Å, with the crystal's lattice held. The vacancy is made by removing Mg²⁺, against a uniform background charge, so no polaron goes with it. The lattice is r²SCAN's, and HSE06's own could give another barrier. The potential has no notion of charge, so its own energies may be those of another charge.", "The potential's own figures, the neighbours at the saddle and the size corrections come from structures that the learned potential PET-MAD relaxed and DFT didn't. The potential was trained on r²SCAN, and has no notion of charge.", "Each energy has its own size correction, for the strain between the defect and its periodic copies, which the potential finds in a cell of 320 atoms. By a sum over point charges, the charge's interaction with its copies makes the barrier too high by about 0.6 eV divided by the static permittivity, which wasn't calculated.", "HSE06 samples the supercell's whole zone with one special k-point.", "The search follows a limited number of forms and hops, and can miss a lower path.", "Fixed settings of the search for hops, unless a run says otherwise: BFGS relaxes the defect's forms to 0.015 eV/Å or for 150 steps, whichever comes first. Each hop is first relaxed halfway along, in up to 5 of the roomiest ways past the atoms in between. Only hops that may bear on a barrier, and a few more, get a band, by one of those ways. Another way gets one only if its middle lies below that band's top, so a lower way can be missed. A band starts with 5 to 9 images between its ends, and has springs of 1 eV/Å² and the improved tangent. FIRE moves it to 0.3 eV/Å or for 25 steps, and then, with its top image climbing and looser limits for the others, to 0.04 eV/Å or for 80 steps. A band that passes a resting place is split there. A top image that hasn't settled is then moved on its own, by BFGS. A hop is given up if its ends relax to other places, if over 0.12 eV/Å is left on its top image, or if an atom jumps over 2.2 Å between images. In a larger cell BFGS relaxes each form and saddle to 0.01 eV/Å or for 110 steps, with a saddle kept from moving along its band. Any band still running 120 minutes into the search is stopped, and so is any relaxation at 180 minutes.", "Fixed settings of DFT's correction of a hop: it takes up to 10 quasi-Newton steps, which start from the potential's force constants and move no atom over 0.2 Å. They end once the next is predicted to change the energy by under 0.02 eV, or 0.06 after the last that is allowed, and that change is added. A saddle whose first forces reach 0.15 eV/Å (rms) is also tested by a step off it, if any step is left. HSE06 takes its own such steps after the semilocal functional's, from that one's geometry and force constants wherever it has settled the cell.", "The remaining notes are on the crystal's structure and ground state.", "The gap in r²SCAN is typically 20 to 30% too narrow, by our tests."], "caution": "Some of these results are doubtful; see the notes after them.", "structure": {"cell": {"a": 5.765, "c": 10.616}, "sites": [["Mg", "4a", 0, 0, 0], ["Ge", "4b", 0, 0, 0.5], ["P", "8d", 0.2804, 0.25, 0.125]], "relaxed_in": "r²SCAN", "starting_structure": "a calculated one from the Materials Project"}, "values": {"barrier_eV": 0.65, "path_crosses_the_crystal": "in all three directions", "hops_calculated_in_DFT": [{"between": "two Mg sites", "length_Å": 3.92, "direction": "along ⟨201⟩", "saddle_above_the_lowest_form_eV": 0.65}], "neighbours_of_the_moving_ion": {"at_the_limiting_saddle": "3 P at 2.43 to 2.62 Å, 2 more P at 2.86 to 2.92 Å and 2 Ge at 3.14 Å", "nearest_other_atom_there": "P at 3.60 Å", "nearest_P_there_had_they_not_moved": "2.23 to 2.80 Å", "nearest_P_when_it_is_on_its_lattice_site": "4 at 2.54 Å"}, "size_correction_in_the_barrier_eV": -0.02, "by_the_learned_potential_alone": {"barrier_eV": 0.63, "energies_along_the_limiting_hop_without_size_correction_eV": [0.0, 0.18, 0.44, 0.57, 0.65, 0.54, 0.41, 0.16, 0.0], "limiting_hop_bows_by_Å": 0.6}}, "ground_state": {"method": "r²SCAN", "program": "dft", "energy_above_hull_meV_per_atom": 4, "magnetic_order": "none"}, "notes_on_the_results": {"notes": ["For the vacancy and the saddle, DFT's energy is that of a structure which the potential relaxed and DFT didn't, since DFT's forces on it were already small.", "For comparison, r²SCAN by the DFT code puts the limiting saddle 0.64 eV above the same form of the vacancy, with the same correction for the cell's size, where HSE06 has 0.65. r²SCAN's forces were already small for the vacancy and the saddle, which it left as the potential had relaxed them.", "On the vacancy and the saddle as the potential had relaxed them, HSE06 found forces of 0.06 and 0.07 eV/Å (rms), for which the change from relaxing, under 0.02 eV, was only estimated.", "In the supercell the potential has 0.65 eV for the saddle that limits its own easiest path, and on the same structures, with no atom moved, a second potential, PET-OMat, has 0.62 eV."]}, "run_times": {"this_property": ["HSE06 single point, 3 runs: from 13 s (8 atoms, 32 k-points) to 58 s (63 atoms, 1 k-point, charged cell) on 16 vCPUs (AMD EPYC), summing to 2.1 min.", "r²SCAN single point, 3 runs: from 4 s (8 atoms, 32 k-points) to 30 s (63 atoms, 1 k-point, charged cell) on 4 vCPUs (AMD EPYC), summing to 62 s.", "The learned potential PET-MAD, relaxations and nudged elastic bands for a vacancy's hops, then single points of the smaller cell in PET-OMat (63 atoms, at least 1 path, minima and saddles relaxed again with 319 atoms): 1.7 min on 16 vCPUs (AMD EPYC).", "The learned potential PET-MAD, finite-difference Hessian to precondition DFT's steps, 2 runs (63 atoms): 35 to 38 s each on 4 vCPUs (Intel Xeon).", "Together these used 70 vCPU-minutes."]}}